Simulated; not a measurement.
{"series": "Capture at the levels of Sb_N in β-Si₃N₄", "what_changes": "the charge", "about": "These values are gathered from the members' own records, and the series may have further members that aren't given here. A pair of members is compared in the methods that have both. The methods disagree on it if two put it in opposite orders, each by more than any stated margin, and it's otherwise too close to tell if one is within that margin. Signs are counted likewise. A percentage is null where the mean size is within the margin. Agreement between methods doesn't show that they're right.", "quantities": [{"quantity": "the level above the valence band, in eV", "methods_and_checks": ["DFT, in supercells of 120 to 224 sites, with the screened hybrid HSE06, r²SCAN with 1/ε∞ of exact exchange (DD-r²SCAN), the middle-range hybrid HISS and plain r²SCAN. Each has its own band edges and its own curves, along the line between the two charges' minima. A small v is a vacancy. HSE06's levels passed their lab check, missing 55 measured ones, mostly in Si, Ge and GaN, by 0.13 eV on average (10% of the gap), while HISS's and r²SCAN's failed it. HSE06's differences within a host missed by 0.14 eV, nearly their own mean size, its only three in oxides were about 0.4 eV too shallow, and no gate oxide or silicon nitride was checked."], "members": [{"member": "(+4/+3)", "note": "It lies on site 2 of N's 2 kinds (3 Si at a mean 1.74 Å in the crystal). Its own record has further notes. In Sb_N(+4), Sb has left its site. In Sb_N(+3), Sb has left its site. It's outside the gap in r²SCAN.", "HSE06": 0.09, "DD-r²SCAN": 0.45, "HISS": 0.42, "r²SCAN": -0.52}, {"member": "(+3/+2)", "note": "It lies on site 2 of N's 2 kinds (3 Si at a mean 1.74 Å in the crystal). Its own record has further notes. In Sb_N(+3), Sb has left its site. In Sb_N(+2), Sb has left its site.", "HSE06": 0.52, "DD-r²SCAN": 1.02, "HISS": 0.88, "r²SCAN": 0.02}, {"member": "(+2/+1)", "note": "It lies on site 2 of N's 2 kinds (3 Si at a mean 1.74 Å in the crystal). +1 is never the stable charge. Its own record has further notes. In Sb_N(+2), Sb has left its site. In Sb_N(+1), Sb has left its site.", "HSE06": 1.97, "DD-r²SCAN": 2.38, "HISS": 2.38, "r²SCAN": 1.33}, {"member": "(+1/0)", "note": "It lies on site 2 of N's 2 kinds (3 Si at a mean 1.74 Å in the crystal). +1 is never the stable charge. Its own record has further notes. In Sb_N(+1), Sb has left its site. In Sb_N(0), Sb has left its site.", "HSE06": 1.8, "DD-r²SCAN": 2.33, "HISS": 2.2, "r²SCAN": 1.27}, {"member": "(0/-1)", "note": "It lies on site 2 of N's 2 kinds (3 Si at a mean 1.74 Å in the crystal). -1 is never the stable charge. Its own record has further notes. In Sb_N(0), Sb has left its site. In Sb_N(-1), Sb has left its site.", "HSE06": 4.91, "DD-r²SCAN": 5.49, "HISS": 5.56, "r²SCAN": 4.24}, {"member": "(-1/-2)", "note": "It lies on site 2 of N's 2 kinds (3 Si at a mean 1.74 Å in the crystal). -1 is never the stable charge. Its own record has further notes. In Sb_N(-1), Sb has left its site. In Sb_N(-2), Sb has left its site.", "HSE06": 4.55, "DD-r²SCAN": 5.27, "HISS": 5.23}, {"member": "(-2/-3)", "note": "It lies on site 2 of N's 2 kinds (3 Si at a mean 1.74 Å in the crystal). -3 is never the stable charge. Its own record has further notes. In Sb_N(-2), Sb has left its site. In Sb_N(-3), Sb has left its site.", "HSE06": 5.23, "DD-r²SCAN": 5.94, "HISS": 6.04, "r²SCAN": 4.57}, {"member": "(-3/-4)", "note": "It lies on site 2 of N's 2 kinds (3 Si at a mean 1.74 Å in the crystal). -3 is never the stable charge. Its own record has further notes. In Sb_N(-3), Sb has left its site. In Sb_N(-4), Sb has left its site.", "HSE06": 5.05, "DD-r²SCAN": 5.75, "HISS": 5.73, "r²SCAN": 4.46}]}, {"quantity": "the mean of the two charges' relaxation energies, in eV", "methods_and_checks": ["DFT, in supercells of 120 to 224 sites, with the screened hybrid HSE06, r²SCAN with 1/ε∞ of exact exchange (DD-r²SCAN), the middle-range hybrid HISS and plain r²SCAN. Each has its own band edges and its own curves, along the line between the two charges' minima. A small v is a vacancy. These missed their lab check: 20 in HSE06, mostly in GaN, were too large by 0.17 eV on average (53% of their mean), as an offset and not a factor, though changes within a host were good to 28%."], "members": [{"member": "(+4/+3)", "note": "It lies on site 2 of N's 2 kinds (3 Si at a mean 1.74 Å in the crystal). Its own record has further notes. In Sb_N(+4), Sb has left its site. In Sb_N(+3), Sb has left its site.", "HSE06": 0.87, "DD-r²SCAN": 0.91, "HISS": 0.97, "r²SCAN": 0.77}, {"member": "(+3/+2)", "note": "It lies on site 2 of N's 2 kinds (3 Si at a mean 1.74 Å in the crystal). Its own record has further notes. In Sb_N(+3), Sb has left its site. In Sb_N(+2), Sb has left its site.", "HSE06": 0.82, "DD-r²SCAN": 0.86, "HISS": 0.89, "r²SCAN": 0.76}, {"member": "(+2/+1)", "note": "It lies on site 2 of N's 2 kinds (3 Si at a mean 1.74 Å in the crystal). +1 is never the stable charge. Its own record has further notes. In Sb_N(+2), Sb has left its site. In Sb_N(+1), Sb has left its site.", "HSE06": 1.23, "DD-r²SCAN": 1.29, "HISS": 1.32, "r²SCAN": 1.2}, {"member": "(+1/0)", "note": "It lies on site 2 of N's 2 kinds (3 Si at a mean 1.74 Å in the crystal). +1 is never the stable charge. Its own record has further notes. In Sb_N(+1), Sb has left its site. In Sb_N(0), Sb has left its site.", "HSE06": 1.2, "DD-r²SCAN": 1.27, "HISS": 1.32}, {"member": "(0/-1)", "note": "It lies on site 2 of N's 2 kinds (3 Si at a mean 1.74 Å in the crystal). -1 is never the stable charge. Its own record has further notes. In Sb_N(0), Sb has left its site. In Sb_N(-1), Sb has left its site.", "HSE06": 1.37, "DD-r²SCAN": 1.52, "HISS": 1.52, "r²SCAN": 1.35}, {"member": "(-1/-2)", "note": "It lies on site 2 of N's 2 kinds (3 Si at a mean 1.74 Å in the crystal). -1 is never the stable charge. Its own record has further notes. In Sb_N(-1), Sb has left its site. In Sb_N(-2), Sb has left its site.", "HSE06": 1.5, "DD-r²SCAN": 1.59, "HISS": 1.64, "r²SCAN": 1.47}, {"member": "(-2/-3)", "note": "It lies on site 2 of N's 2 kinds (3 Si at a mean 1.74 Å in the crystal). -3 is never the stable charge. Its own record has further notes. In Sb_N(-2), Sb has left its site. In Sb_N(-3), Sb has left its site.", "HSE06": 0.99, "DD-r²SCAN": 1.08, "HISS": 1.12, "r²SCAN": 0.94}, {"member": "(-3/-4)", "note": "It lies on site 2 of N's 2 kinds (3 Si at a mean 1.74 Å in the crystal). -3 is never the stable charge. Its own record has further notes. In Sb_N(-3), Sb has left its site. In Sb_N(-4), Sb has left its site.", "HSE06": 0.85, "DD-r²SCAN": 0.92, "HISS": 0.95, "r²SCAN": 0.82}]}, {"quantity": "the classical barrier to capturing an electron, in eV, where the level is in the gap and the curves give one under 2.5", "methods_and_checks": ["DFT, in supercells of 120 to 224 sites, with the screened hybrid HSE06, r²SCAN with 1/ε∞ of exact exchange (DD-r²SCAN), the middle-range hybrid HISS and plain r²SCAN. Each has its own band edges and its own curves, along the line between the two charges' minima. A small v is a vacancy. These missed their lab check: half of 16 in HSE06 were 0.12 to 2.3 eV where the measured activation energy is under 0.09, so a high one doesn't show that the real capture is slow."], "members": [{"member": "(+4/+3)", "note": "It lies on site 2 of N's 2 kinds (3 Si at a mean 1.74 Å in the crystal). Its own record has further notes. In Sb_N(+4), Sb has left its site. In Sb_N(+3), Sb has left its site. HSE06's is over 2.5."}, {"member": "(+3/+2)", "note": "It lies on site 2 of N's 2 kinds (3 Si at a mean 1.74 Å in the crystal). Its own record has further notes. In Sb_N(+3), Sb has left its site. In Sb_N(+2), Sb has left its site. HSE06's is over 2.5."}, {"member": "(+2/+1)", "note": "It lies on site 2 of N's 2 kinds (3 Si at a mean 1.74 Å in the crystal). +1 is never the stable charge. Its own record has further notes. In Sb_N(+2), Sb has left its site. In Sb_N(+1), Sb has left its site. HSE06's is not found, as too few points count. r²SCAN's rests on an extended curve."}, {"member": "(+1/0)", "note": "It lies on site 2 of N's 2 kinds (3 Si at a mean 1.74 Å in the crystal). +1 is never the stable charge. Its own record has further notes. In Sb_N(+1), Sb has left its site. In Sb_N(0), Sb has left its site. HSE06's is over 2.5."}, {"member": "(0/-1)", "note": "It lies on site 2 of N's 2 kinds (3 Si at a mean 1.74 Å in the crystal). -1 is never the stable charge. Its own record has further notes. In Sb_N(0), Sb has left its site. In Sb_N(-1), Sb has left its site. HSE06's, DD-r²SCAN's, HISS's and r²SCAN's rest on an extended curve.", "HSE06": 0.06, "DD-r²SCAN": 0.0, "HISS": 0.05, "r²SCAN": 0.09}, {"member": "(-1/-2)", "note": "It lies on site 2 of N's 2 kinds (3 Si at a mean 1.74 Å in the crystal). -1 is never the stable charge. Its own record has further notes. In Sb_N(-1), Sb has left its site. In Sb_N(-2), Sb has left its site.", "HSE06": 0.01, "DD-r²SCAN": 0.01, "HISS": 0.0, "r²SCAN": 0.03}, {"member": "(-2/-3)", "note": "It lies on site 2 of N's 2 kinds (3 Si at a mean 1.74 Å in the crystal). -3 is never the stable charge. Its own record has further notes. In Sb_N(-2), Sb has left its site. In Sb_N(-3), Sb has left its site.", "HSE06": 0.05, "DD-r²SCAN": 0.0, "HISS": 0.06, "r²SCAN": 0.07}, {"member": "(-3/-4)", "note": "It lies on site 2 of N's 2 kinds (3 Si at a mean 1.74 Å in the crystal). -3 is never the stable charge. Its own record has further notes. In Sb_N(-3), Sb has left its site. In Sb_N(-4), Sb has left its site.", "HSE06": 0.01, "DD-r²SCAN": 0.03, "HISS": 0.0, "r²SCAN": 0.03}]}, {"quantity": "the classical barrier to capturing a hole, in eV, where the level is in the gap and the curves give one under 2.5", "methods_and_checks": ["DFT, in supercells of 120 to 224 sites, with the screened hybrid HSE06, r²SCAN with 1/ε∞ of exact exchange (DD-r²SCAN), the middle-range hybrid HISS and plain r²SCAN. Each has its own band edges and its own curves, along the line between the two charges' minima. A small v is a vacancy. These missed their lab check: half of 16 in HSE06 were 0.12 to 2.3 eV where the measured activation energy is under 0.09, so a high one doesn't show that the real capture is slow."], "members": [{"member": "(+4/+3)", "note": "It lies on site 2 of N's 2 kinds (3 Si at a mean 1.74 Å in the crystal). Its own record has further notes. In Sb_N(+4), Sb has left its site. In Sb_N(+3), Sb has left its site.", "DD-r²SCAN": 0.06, "HISS": 0.08}, {"member": "(+3/+2)", "note": "It lies on site 2 of N's 2 kinds (3 Si at a mean 1.74 Å in the crystal). Its own record has further notes. In Sb_N(+3), Sb has left its site. In Sb_N(+2), Sb has left its site.", "HSE06": 0.02, "DD-r²SCAN": 0.01, "HISS": 0.0}, {"member": "(+2/+1)", "note": "It lies on site 2 of N's 2 kinds (3 Si at a mean 1.74 Å in the crystal). +1 is never the stable charge. Its own record has further notes. In Sb_N(+2), Sb has left its site. In Sb_N(+1), Sb has left its site.", "r²SCAN": 0.0}, {"member": "(+1/0)", "note": "It lies on site 2 of N's 2 kinds (3 Si at a mean 1.74 Å in the crystal). +1 is never the stable charge. Its own record has further notes. In Sb_N(+1), Sb has left its site. In Sb_N(0), Sb has left its site. DD-r²SCAN's, HISS's and r²SCAN's rest on an extended curve.", "r²SCAN": 0.02}, {"member": "(0/-1)", "note": "It lies on site 2 of N's 2 kinds (3 Si at a mean 1.74 Å in the crystal). -1 is never the stable charge. Its own record has further notes. In Sb_N(0), Sb has left its site. In Sb_N(-1), Sb has left its site. HSE06's is over 2.5. r²SCAN's rests on an extended curve."}, {"member": "(-1/-2)", "note": "It lies on site 2 of N's 2 kinds (3 Si at a mean 1.74 Å in the crystal). -1 is never the stable charge. Its own record has further notes. In Sb_N(-1), Sb has left its site. In Sb_N(-2), Sb has left its site. HSE06's is 1.7 to over 2.5, by where the extension begins. HISS's and r²SCAN's rest on an extended curve. In HSE06 the range of the hole's barrier includes an extension from a point at which two orbitals seem to mix, which tends to be too high."}, {"member": "(-2/-3)", "note": "It lies on site 2 of N's 2 kinds (3 Si at a mean 1.74 Å in the crystal). -3 is never the stable charge. Its own record has further notes. In Sb_N(-2), Sb has left its site. In Sb_N(-3), Sb has left its site. HSE06's is over 2.5."}, {"member": "(-3/-4)", "note": "It lies on site 2 of N's 2 kinds (3 Si at a mean 1.74 Å in the crystal). -3 is never the stable charge. Its own record has further notes. In Sb_N(-3), Sb has left its site. In Sb_N(-4), Sb has left its site. HSE06's is over 2.5."}]}]}